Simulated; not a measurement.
{"formula": "Nd2CuO4", "space_group": "I4/mmm", "property": "magnetic order and moments", "units": {"net spin moment": "μB per formula unit", "spin moment of Cu": "μB"}, "notes": ["An atom's calculated moment is the spin within a sphere whose radius is about 0.4 of its shortest bond. That isn't what is measured: in an ionic crystal it leaves out part of the ion's spin, a tenth in one test. So no difference from a measured moment is worked out.", "The measured volume is a single paper's, mostly at room temperature, and other papers' can differ from it by 1 or 2%.", "A ground state's magnetic order is among collinear orders.", "A ground state's net spin moment is of the spins alone.", "A ground state's spin moment of Cu is of the spin within an atomic sphere.", "A hybrid's magnetic order is among a few collinear orders from r²SCAN's search.", "The starting structure is a measured one from the Crystallography Open Database, with 7 atoms in the primitive cell.", "Our PAW files hold the 4f electrons of Nd in the core, as those of a trivalent ion, so its 4f moments and levels are left out unless a method treats that shell by name.", "The ground states with a U are in r²SCAN+U (U = 3 eV on Cu).", "Each ground state has the lowest of a few collinear magnetic orders, which needn't be the real crystal's.", "A method without structure_from relaxed the crystal itself. Its time sums all of its runs on this crystal, with any search of magnetic orders. A method with structure_from starts from that ground state, whose runs its time leaves out, and so does one with relaxed_again_from, which then relaxes the crystal by its own method. Runs on elements and free atoms, which many crystals share, are mostly left out too. Machines differ, so like runs' times can differ severalfold. K-points are counted before symmetry."], "notes_on_several_methods": [{"methods": ["PBE in VASP 6.6.1", "BEEF-vdW", "optB86b-vdW", "optB88-vdW", "rev-vdW-DF2", "revPBE+D3", "rVV10", "vdW-DF2", "vdW-DF3-opt2", "revTPSS"], "note": "The ground state's runs didn't search the filling of the open d or f shell, so a state of lower energy, perhaps with a gap, may have been missed."}], "calculated": {"the local density approximation": [{"method": "LDA", "program": "our DFT code", "values": {"magnetic order": "none", "net spin moment": 0.0, "spin moment of Cu": 0.0}, "vCPU_hours": 0.11, "longest_run": "Our DFT code, LDA relaxation (7 atoms, 400 k-points, 6 steps): 18 s on 4 vCPUs (Intel Xeon)"}], "GGAs": [{"method": "AM05", "program": "VASP 6.6.1", "values": {"magnetic order": "none", "net spin moment": 0.0, "spin moment of Cu": 0.0}}, {"method": "BLYP", "program": "our DFT code", "values": {"magnetic order": "none", "net spin moment": 0.0, "spin moment of Cu": 0.0}, "vCPU_hours": 0.72, "longest_run": "Our DFT code, BLYP single point (14 atoms, 432 k-points, spin-polarised): 61 s on 16 vCPUs (Intel Xeon)"}, {"method": "PBE", "program": "VASP 6.6.1", "qualified_as": {"magnetic order": "undecided"}, "values": {"magnetic order": "ferromagnetic", "net spin moment": 0.1, "spin moment of Cu": 0.06}}, {"method": "PBE", "program": "our DFT code", "values": {"magnetic order": "none", "net spin moment": 0.0, "spin moment of Cu": 0.0}, "vCPU_hours": 0.84, "longest_run": "Our DFT code, PBE single point (14 atoms, 504 k-points, spin-polarised): 56 s on 16 vCPUs (Intel Xeon)"}, {"method": "PBEsol", "program": "our DFT code", "values": {"magnetic order": "none", "net spin moment": 0.0, "spin moment of Cu": 0.0}, "vCPU_hours": 0.35, "longest_run": "Our DFT code, PBEsol single point (14 atoms, 144 k-points, spin-polarised, light settings): 46 s on 4 vCPUs (Intel Xeon)"}, {"method": "PBEsol", "program": "VASP 6.6.1", "values": {"magnetic order": "none", "net spin moment": 0.0, "spin moment of Cu": 0.0}}, {"method": "revPBE", "program": "our DFT code", "values": {"magnetic order": "none", "net spin moment": 0.0, "spin moment of Cu": 0.0}, "vCPU_hours": 0.7, "longest_run": "Our DFT code, revPBE single point (14 atoms, 432 k-points, spin-polarised): 48 s on 16 vCPUs (Intel Xeon)"}, {"method": "RPBE", "program": "our DFT code", "values": {"magnetic order": "none", "net spin moment": 0.0, "spin moment of Cu": 0.0}, "vCPU_hours": 0.86, "longest_run": "Our DFT code, RPBE single point (14 atoms, 432 k-points, spin-polarised): 57 s on 16 vCPUs (Intel Xeon)"}], "GGAs with dispersion forces": [{"method": "BEEF-vdW", "program": "VASP 6.6.1", "qualified_as": {"magnetic order": "undecided"}, "values": {"magnetic order": "ferromagnetic", "net spin moment": 0.11, "spin moment of Cu": 0.07}}, {"method": "optB86b-vdW", "program": "VASP 6.6.1", "qualified_as": {"magnetic order": "undecided"}, "values": {"magnetic order": "ferromagnetic", "net spin moment": 0.09, "spin moment of Cu": 0.05}}, {"method": "optB88-vdW", "program": "VASP 6.6.1", "qualified_as": {"magnetic order": "undecided"}, "values": {"magnetic order": "ferromagnetic", "net spin moment": 0.1, "spin moment of Cu": 0.06}}, {"method": "PBE+D3", "program": "our DFT code", "values": {"magnetic order": "none", "net spin moment": 0.0, "spin moment of Cu": 0.0}, "vCPU_hours": 0.78, "longest_run": "Our DFT code, PBE+D3 single point (14 atoms, 504 k-points, spin-polarised): 68 s on 16 vCPUs (Intel Xeon)"}, {"method": "rev-vdW-DF2", "program": "VASP 6.6.1", "qualified_as": {"magnetic order": "undecided"}, "values": {"magnetic order": "ferromagnetic", "net spin moment": 0.09, "spin moment of Cu": 0.05}}, {"method": "revPBE+D3", "program": "our DFT code", "qualified_as": {"magnetic order": "undecided", "net spin moment": "in its own antiferromagnetic order"}, "values": {"magnetic order": "antiferromagnetic", "net spin moment": 0.0, "spin moment of Cu": 0.06}, "vCPU_hours": 0.86, "longest_run": "Our DFT code, revPBE+D3 single point (14 atoms, 504 k-points, spin-polarised): 60 s on 16 vCPUs (Intel Xeon)"}, {"method": "rVV10", "program": "VASP 6.6.1", "qualified_as": {"magnetic order": "undecided"}, "values": {"magnetic order": "ferromagnetic", "net spin moment": 0.1, "spin moment of Cu": 0.07}}, {"method": "vdW-DF-cx", "program": "VASP 6.6.1", "values": {"magnetic order": "none", "net spin moment": 0.0, "spin moment of Cu": 0.0}}, {"method": "vdW-DF2", "program": "VASP 6.6.1", "qualified_as": {"magnetic order": "undecided"}, "values": {"magnetic order": "ferromagnetic", "net spin moment": 0.11, "spin moment of Cu": 0.06}}, {"method": "vdW-DF3-opt2", "program": "VASP 6.6.1", "qualified_as": {"magnetic order": "undecided"}, "values": {"magnetic order": "ferromagnetic", "net spin moment": 0.09, "spin moment of Cu": 0.05}}], "meta-GGAs": [{"method": "LAK", "program": "VASP 6.6.1", "qualified_as": {"net spin moment": "in its own antiferromagnetic order"}, "values": {"magnetic order": "antiferromagnetic", "net spin moment": 0.0, "spin moment of Cu": 0.55}}, {"method": "MS2", "program": "VASP 6.6.1", "qualified_as": {"net spin moment": "in its own antiferromagnetic order"}, "values": {"magnetic order": "antiferromagnetic", "net spin moment": 0.0, "spin moment of Cu": 0.54}}, {"method": "revTPSS", "program": "VASP 6.6.1", "qualified_as": {"magnetic order": "undecided"}, "values": {"magnetic order": "ferromagnetic", "net spin moment": 0.11, "spin moment of Cu": 0.07}}, {"method": "r²SCAN", "program": "our DFT code", "qualified_as": {"net spin moment": "in its own antiferromagnetic order"}, "values": {"magnetic order": "antiferromagnetic", "net spin moment": 0.0, "spin moment of Cu": 0.48}, "vCPU_hours": 5.1, "longest_run": "Our DFT code, r²SCAN relaxation (7 atoms, 400 k-points, spin-polarised, 7 steps): 5.1 min on 16 vCPUs (Intel Xeon)"}, {"method": "r²SCAN", "program": "VASP 6.6.1", "qualified_as": {"net spin moment": "in its own antiferromagnetic order"}, "values": {"magnetic order": "antiferromagnetic", "net spin moment": 0.0, "spin moment of Cu": 0.48}}, {"method": "r²SCAN+D3", "program": "our DFT code", "qualified_as": {"net spin moment": "in its own antiferromagnetic order"}, "values": {"magnetic order": "antiferromagnetic", "net spin moment": 0.0, "spin moment of Cu": 0.48}, "vCPU_hours": 4.3, "longest_run": "Our DFT code, r²SCAN+D3 relaxation (14 atoms, 200 k-points, spin-polarised, 6 steps): 3.9 min on 16 vCPUs (Intel Xeon)"}, {"method": "r²SCAN+D4", "program": "our DFT code", "qualified_as": {"net spin moment": "in its own antiferromagnetic order"}, "values": {"magnetic order": "antiferromagnetic", "net spin moment": 0.0, "spin moment of Cu": 0.48}, "vCPU_hours": 2.8, "longest_run": "Our DFT code, r²SCAN+D4 relaxation (14 atoms, 200 k-points, spin-polarised, 6 steps): 2.1 min on 16 vCPUs (AMD EPYC)"}, {"method": "r²SCAN+rVV10", "program": "our DFT code", "qualified_as": {"net spin moment": "in its own antiferromagnetic order"}, "values": {"magnetic order": "antiferromagnetic", "net spin moment": 0.0, "spin moment of Cu": 0.48}, "vCPU_hours": 2.7, "longest_run": "Our DFT code, r²SCAN+rVV10 relaxation (14 atoms, 200 k-points, spin-polarised, 6 steps): 2.7 min on 16 vCPUs (Intel Xeon)"}, {"method": "SCAN", "program": "VASP 6.6.1", "qualified_as": {"net spin moment": "in its own antiferromagnetic order"}, "values": {"magnetic order": "antiferromagnetic", "net spin moment": 0.0, "spin moment of Cu": 0.53}}], "functionals with a Hubbard U": [{"method": "r²SCAN+U", "program": "our DFT code", "qualified_as": {"net spin moment": "in its own antiferromagnetic order"}, "values": {"magnetic order": "antiferromagnetic", "net spin moment": 0.0, "spin moment of Cu": 0.56}, "vCPU_hours": 0.67, "longest_run": "Our DFT code, r²SCAN+U relaxation (7 atoms, 400 k-points, spin-polarised, 7 steps): 29 s on 16 vCPUs (AMD EPYC)"}, {"method": "PBEsol with its own U and V", "program": "our DFT code", "structure_from": "r²SCAN+U", "calculation": "linear response for U and V", "magnetic_order_of_its_ground_state": "antiferromagnetic", "values": {"spin moment of Cu": 0.65}, "vCPU_hours": 1.3, "longest_run": "Our DFT code, PBEsol+U+V self-consistent Hubbard parameters by DFPT with ground states and bands (14 atoms, 2×2×2 k-mesh, 15-point q-mesh, spin-polarised): 4.8 min on 16 vCPUs (AMD EPYC)"}, {"method": "r²SCAN with its own U and V", "program": "our DFT code", "structure_from": "r²SCAN+U", "calculation": "linear response for U and V in r²SCAN", "magnetic_order_of_its_ground_state": "antiferromagnetic", "values": {"spin moment of Cu": 0.7}, "vCPU_hours": 7.7, "longest_run": "Our DFT code, r²SCAN+U+V self-consistent Hubbard parameters by finite-difference linear response in the cell and a supercell, with ground states and bands (112 atoms, 1 k-point, spin-polarised): 7.7 min on 60 vCPUs (Intel Xeon)"}], "hybrid functionals": [{"method": "B3LYP", "program": "our DFT code", "qualified_as": {"magnetic order": "its energy against the other sort of order wasn't established", "net spin moment": "in its own antiferromagnetic order"}, "values": {"magnetic order": "antiferromagnetic", "net spin moment": 0.0, "spin moment of Cu": 0.61}, "vCPU_hours": 25, "longest_run": "Our DFT code, B3LYP relaxation (14 atoms, 64 k-points, spin-polarised, 7 steps): 25 min on 16 vCPUs (Intel Xeon)"}, {"method": "HSE06", "program": "our DFT code", "qualified_as": {"net spin moment": "in its own antiferromagnetic order"}, "values": {"magnetic order": "antiferromagnetic", "net spin moment": 0.0, "spin moment of Cu": 0.66}, "vCPU_hours": 19, "longest_run": "Our DFT code, HSE06 relaxation (14 atoms, 64 k-points, spin-polarised, 7 steps): 20 min on 16 vCPUs (AMD EPYC)"}, {"method": "HSE06+D3", "program": "our DFT code", "qualified_as": {"net spin moment": "in its own antiferromagnetic order"}, "values": {"magnetic order": "antiferromagnetic", "net spin moment": 0.0, "spin moment of Cu": 0.65}, "vCPU_hours": 15, "longest_run": "Our DFT code, HSE06+D3 relaxation (14 atoms, 64 k-points, spin-polarised, 7 steps): 13 min on 16 vCPUs (Intel Xeon)"}, {"method": "HSEsol", "program": "our DFT code", "qualified_as": {"magnetic order": "its energy against the other sort of order wasn't established", "net spin moment": "in its own antiferromagnetic order"}, "values": {"magnetic order": "antiferromagnetic", "net spin moment": 0.0, "spin moment of Cu": 0.64}, "vCPU_hours": 23, "longest_run": "Our DFT code, HSEsol relaxation (14 atoms, 64 k-points, spin-polarised, 7 steps): 22 min on 16 vCPUs (Intel Xeon)"}, {"method": "PBE0", "program": "our DFT code", "qualified_as": {"magnetic order": "its energy against the other sort of order wasn't established", "net spin moment": "in its own antiferromagnetic order"}, "values": {"magnetic order": "antiferromagnetic", "net spin moment": 0.0, "spin moment of Cu": 0.66}, "vCPU_hours": 18, "longest_run": "Our DFT code, PBE0 relaxation (14 atoms, 64 k-points, spin-polarised, 4 steps): 8.8 min on 16 vCPUs (Intel Xeon)"}, {"method": "r²SCAN0", "program": "our DFT code", "qualified_as": {"net spin moment": "in its own antiferromagnetic order"}, "values": {"magnetic order": "antiferromagnetic", "net spin moment": 0.0, "spin moment of Cu": 0.71}, "vCPU_hours": 20, "longest_run": "Our DFT code, r²SCAN0 relaxation (14 atoms, 64 k-points, spin-polarised, 7 steps): 20 min on 16 vCPUs (Intel Xeon)"}, {"method": "r²SCANh", "program": "our DFT code", "qualified_as": {"magnetic order": "its energy against the other sort of order wasn't established", "net spin moment": "in its own antiferromagnetic order"}, "values": {"magnetic order": "antiferromagnetic", "net spin moment": 0.0, "spin moment of Cu": 0.61}, "vCPU_hours": 22, "longest_run": "Our DFT code, r²SCANh relaxation (14 atoms, 64 k-points, spin-polarised, 6 steps): 15 min on 16 vCPUs (Intel Xeon)"}]}, "without_a_value": [{"methods": ["r²SCAN in ABINIT"], "why": "Our set-up doesn't run it."}, {"methods": ["r²SCAN-L in VASP"], "why": "Our set-up doesn't run it."}, {"methods": ["OFR2 in VASP"], "why": "Our set-up doesn't run it."}]}